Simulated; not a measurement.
{"formula": "EuSn2I6", "space_group": "R-3m", "property": "magnetic ordering temperature, exchange couplings and magnons", "method": {"name": "r²SCAN+U (U = 5.4 eV on Eu) linear response, with a classical Monte Carlo", "program": "The DFT code and UppASD 6.0.2", "known_error": "It gave 0.5 to 2.9 times the measured one, and came within a quarter for none."}, "notes": ["These values belong to the calculated collinear order, which may well not be the real one, and another order would have others.", "The spins are turned slightly, with all the electrons free to relax, and the energy is mapped on E = −Σ J e·e over pairs of unit vectors, so a positive J favours parallel spins.", "The Curie–Weiss temperature is much rougher than an ordering temperature, and can have the wrong sign where couplings compete.", "A coupling's neighbours are the number of such pairs that an atom of its first site has, on average.", "With the same couplings, quantum spins S would have mean-field and Curie–Weiss temperatures (S + 1)/S times as large as these classical ones.", "The model leaves out the spins' dipolar energy, which matters where they order at a few kelvin.", "With a U the couplings and magnons may still be too strong. Classical spins order too low, which can hide that in the temperature.", "The values leave out spin–orbit coupling.", "The remaining notes are on the crystal's structure and ground state.", "r²SCAN can make the volume of a compound of divalent Eu 5% too small.", "r²SCAN puts europium's filled 4f states too high, so the real gap may be much wider than r²SCAN's.", "The ground state's two gaps alone don't show whether spin–orbit coupling has inverted the bands.", "With spin–orbit coupling a gap in r²SCAN+rVV10 is usually too narrow, unless the bands are inverted, so it needn't be nearer the real one than the gap without.", "r²SCAN+rVV10 can choose the wrong magnetic order, or give one to a crystal that really has none."], "caution": "Some of these results are doubtful; see the notes after them.", "values": {"curie_temperature_K": 4.0, "mean_field_temperature_K": 8.4, "curie_weiss_temperature_K": 8.4, "model_keeps_the_order": true, "magnon_bandwidth_meV": 0.93, "mean_spins_with_what_they_induce_μB": {"Eu": 7.0}, "chief_couplings": [{"pair": "Eu–Eu", "distance_Å": 4.53, "neighbours": 6, "J_meV": 0.37}]}, "structure": {"cell": {"a": 4.53, "c": 63.237}, "sites": [["Eu", "3a", 0, 0, 0], ["Sn", "6c", 0, 0, 0.445], ["I", "6c", 0, 0, 0.0827], ["I", "6c", 0, 0, 0.1927], ["I", "6c", 0, 0, 0.3037]], "relaxed_in": "r²SCAN+rVV10", "starting_structure": "a calculated one, made by putting other elements into a structure from the Materials Project or the Crystallography Open Database and relaxing it with the learned potential PET-OMat"}, "ground_state": {"method": "r²SCAN+rVV10", "program": "dft", "energy_above_hull_meV_per_atom": 6, "magnetic_order": "ferromagnetic", "kind_of_order_is_decided_in_this_method": false}, "notes_on_the_results": {"notes": ["Europium's couplings are weak, so they can be sensitive to the PAW data, to the U, and to the orbitals on which that acts, which here are orthogonalised pseudo-atomic ones.", "In this calculation it is an insulator.", "All of one atom's couplings add up to: Eu +2.17 meV. The model fades them out between 7 and 14 Å, and each sum is of the faded ones, though the chief couplings are given whole.", "In the model this order is stable against every small turn, so no spiral, canting or other order lies lower.", "In one direction its order has next to no stiffness, since its layers or chains are hardly coupled or since couplings cancel, and a lone layer or chain of such spins never quite orders. So the Monte Carlo's figure is only an estimate: the temperature at which the order spreads across the finite sample that was simulated, or across one of its layers. Whether and where the real crystal orders would depend on its anisotropy and on quantum fluctuations, which are left out.", "The magnons are from linear spin-wave theory without anisotropy, and some spins twist almost freely, at least in one direction, so no stiffness is given for the long waves.", "The response is on a k-mesh of 64 points, with a smearing of 0.05 eV.", "The remaining notes are on the crystal's structure and ground state.", "The magnetic order is undecided, since the lowest states are too close to rank with confidence."]}, "run_times": {"this_property": ["r²SCAN+U single point (9 atoms, 49 k-points, spin-polarised, light settings): 26 s on 4 vCPUs (Intel Xeon).", "r²SCAN+U single point with exchange couplings (9 atoms, 64 k-points, spin-polarised): 3.2 min on 4 vCPUs (Intel Xeon).", "UppASD, classical Heisenberg Monte Carlo temperature scan with the model's ground state and spin waves (1 spin and 18 couplings per cell, supercells of some thousands of spins): 70 s on 2 vCPUs (Intel Xeon).", "Together these used 17 vCPU-minutes."]}}